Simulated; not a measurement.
{"formula": "Nb2RuPdSn2", "space_group": "I-42d", "property": "surface energy and band edges", "of": {"face": "(0 0 1)", "terminations": ["half a plane of RuPd, with Nb2Sn2 at 1.55 Å beneath it as cut", "half a plane of RuPd, with Nb2Sn2 at 1.55 Å beneath it as cut"]}, "method": {"name": "r²SCAN on a slab, with HSE06 for the band edges that are marked so", "program": "dft", "known_error": "In our tests on ten faces, ionisation energies were on average 0.4 eV off in HSE06 and 0.8 in r²SCAN, and up to 1.1 and 1.7 too low (MgO), and seven faces' affinities 0.3 and 0.4 eV off on average, and up to 0.9 and 1.2; the surface energy is untested."}, "notes": ["The band edges given are the crystal's own.", "The surface stress is rough: in our test on one face of a metal, it went from 0.8 to 1.9 N/m with the mesh and the thickness.", "The cut leaves half of one plane on each side, and a face that ends in a whole plane can have very different values.", "The slab's two sides end in the same planes, but their atoms may lie differently, so its energy and stress are their means, and any pair of numbers has one for each.", "The slab is bare and stoichiometric. A learned potential (PET-OMat) chose its cut and starting positions, from which r²SCAN relaxed it, with its middle held. A reconstruction may have been missed.", "The values leave out spin–orbit coupling.", "The remaining notes are on the crystal's structure and ground state.", "In an intermetallic compound, boride, carbide or silicide of a transition metal, the gap in r²SCAN can be too wide as well as too narrow."], "caution": "Some of these results are doubtful; see the notes after them.", "structure": {"cell": {"a": 6.203, "c": 12.373}, "sites": [["Nb", "8d", 0.2377, 0.25, 0.125], ["Ru", "4a", 0, 0, 0], ["Pd", "4b", 0, 0, 0.5], ["Sn", "8d", 0.7477, 0.25, 0.125]], "relaxed_in": "r²SCAN", "starting_structure": "a calculated one from the Open Quantum Materials Database", "slab": {"atoms": 72, "thickness_A": 18.6, "surface_cell": {"a": 6.2, "b": 12.41, "gamma": 90.0}}}, "values": {"mean_surface_energy_J_per_m2": 2.08, "ionisation_energy_eV": [4.55, 4.58], "electron_affinity_eV": [3.77, 3.8], "ionisation_energy_hse06_eV": [4.68, 4.72], "electron_affinity_hse06_eV": [3.69, 3.73], "work_function_eV": [3.91, 3.94], "mean_tensile_surface_stress_averaged_over_directions_N_per_m": 2.0, "outer_atoms_move_out_from_slab_middle_A": [{"Ru": -0.27, "Pd": -0.22}, {"Ru": -0.29, "Pd": -0.17}]}, "ground_state": {"method": "r²SCAN", "program": "dft", "energy_above_hull_meV_per_atom": 2, "magnetic_order": "none"}, "notes_on_the_results": {"notes": ["The slab has no gap, because its faces have states of their own or charge passes between them. Moments or a larger reconstruction could open a gap and lower the energy.", "The band edges in HSE06 rest on its gap for the crystal, of 0.99 eV. In our tests on eight semiconductors of Ru or Ir, HSE06's gaps were 0.3 eV wider than measured on average, and r²SCAN's were the nearer in six.", "HSE06 was run on a mesh that is coarse for a slab with no gap, so its band edges are less sure.", "The cut breaks 10.4 Nb–Sn (3.09 Å), 5.2 Nb–Pd (2.73 Å), 5.2 Nb–Ru (2.64 Å), 5.2 Pd–Sn (2.68 Å) and 5.2 Ru–Sn (2.69 Å) bonds per nm², for the two new faces together.", "Another cut of this face gives 2.06 J/m², as the mean of its two sides."]}, "run_times": {"this_property": ["The learned potential PET-OMat, first guess at the structure, which DFT may not use (12 atoms): 16 s on 4 vCPUs (Intel Xeon).", "The learned potential PET-OMat, screening and relaxations of candidate slabs, 3 runs (at most 128 atoms): from 35 s (1 face) to 10 min (12 faces) on 16 vCPUs, summing to 12 min.", "r²SCAN relaxation in a fixed cell, 12 runs (cell with vacuum): from 22 s (24 atoms, 16 k-points, 5 steps) to 4.6 min (72 atoms, 18 k-points, 7 steps) on 16 vCPUs, summing to 19 min.", "r²SCAN single point, 20 runs: from 17 s (36 atoms, 9 k-points, cell with vacuum) to 7.0 min (72 atoms, 45 k-points, cell with vacuum) on 16 vCPUs, summing to 35 min.", "r²SCAN single point, 2 runs: 43 s (24 atoms, 16 k-points, cell with vacuum) and 49 s (12 atoms, 150 k-points) on 4 vCPUs (Intel Xeon).", "r²SCAN single point with band energies (60 atoms, 64 k-points, bands at 20 k-points, cell with vacuum): 4.9 min on 16 vCPUs (Intel Xeon).", "r²SCAN single point with band energies (12 atoms, 75 k-points, bands at 1 k-point): 8 s on 4 vCPUs (Intel Xeon).", "HSE06 single point with band energies (12 atoms, 75 k-points, bands at 3 k-points): 33 s on 16 vCPUs (AMD EPYC).", "HSE06 single point, 4 runs (cell with vacuum): from 2.5 min (36 atoms, 9 k-points) to 11 min (48 atoms, 8 k-points) on 16 vCPUs, summing to 28 min.", "Together these used 27 vCPU-hours.", "These runs were for 4 cuts of its faces together."]}}